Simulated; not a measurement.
{"formula": "BaZrF6", "space_group": "Cmme", "property": "elastic stiffness", "method": {"name": "r²SCAN, from the stresses under strains of about 1% with the atoms relaxed, at 0 K", "program": "dft", "known_error": "In our tests of r²SCAN on semiconductors and insulators without moments, the bulk modulus was typically 6% from the measured one (167 crystals), and the shear modulus 4%, mostly too high (57)."}, "notes": ["The constants are the independent ones, in Voigt's notation, with x along a and y in the plane of a and b.", "The first three moduli are a polycrystal's, as Hill's means of Reuss's and Voigt's bounds, and they give the sound speeds and the Debye temperature. The hydrostatic bulk modulus is a single crystal's, in the limit of zero pressure. The minimum conductivity is Cahill's estimate of what vibrations alone would carry in the same solid fully disordered, at high temperature, and isn't the crystal's.", "An elastically stable crystal can still have unstable vibrations.", "The remaining notes are on the crystal's structure and ground state.", "A real form can lie above another if it is made at high pressure or temperature. DFT can also misrank two forms, as r²SCAN puts rutile above anatase, and hcp Co above bcc.", "The gap of a halide in r²SCAN is typically 25 to 35% too narrow, by our tests."], "caution": "Some of these results are doubtful; see the notes after them.", "structure": {"cell": {"a": 7.626, "b": 11.514, "c": 5.464}, "sites": [["Ba", "4g", 0, 0.25, 0.4377], ["Zr", "4a", 0.25, 0, 0], ["F", "8m", 0, 0.0658, 0.1586], ["F", "16o", 0.1924, 0.1265, 0.7518]], "relaxed_in": "r²SCAN", "starting_structure": "a measured one from the Crystallography Open Database"}, "values": {"bulk_modulus_GPa": 64.2, "shear_modulus_GPa": 27.1, "young_modulus_GPa": 71.2, "poisson_ratio": 0.32, "elastically_stable": true, "elastic_constants_GPa": {"C11": 158, "C12": 43.8, "C13": 14.0, "C22": 138, "C23": 86.5, "C33": 79.6, "C44": 58.1, "C55": 20.8, "C66": 17.4}, "density_g_per_cm3": 4.74, "hydrostatic_bulk_modulus_GPa": 54.5, "bulk_modulus_bounds_GPa": [54.5, 73.9], "shear_modulus_bounds_GPa": [19.4, 34.7], "universal_anisotropy_index": 4.3, "bulk_over_shear_modulus": 2.37, "young_moduli_along_x_y_z_GPa": [138, 39.3, 24.3], "linear_compressibilities_along_x_y_z_per_TPa": [6.4, -6.06, 18.0], "longitudinal_sound_speed_km_per_s": 4.6, "transverse_sound_speed_km_per_s": 2.39, "mean_sound_speed_km_per_s": 2.67, "debye_temperature_K": 323, "minimum_lattice_thermal_conductivity_W_per_m_K": 0.86}, "ground_state": {"method": "r²SCAN", "program": "dft", "energy_above_hull_meV_per_atom": 9, "magnetic_order": "none"}, "notes_on_the_results": {"notes": ["The crystal is so anisotropic that its polycrystal's moduli are only a rough guide.", "The constants are rough, as the different strains' results disagree by up to 9 GPa.", "The remaining notes are on the crystal's structure and ground state.", "The crystal lies 9 meV per atom above another structure of this formula, a measured one (COD 2106543) in space group P2_1/c."]}, "run_times": {"this_property": ["r²SCAN relaxation in a fixed cell for the elastic constants, 7 runs (16 atoms, 72 k-points): from 5 s (1 step) to 15 s (7 steps) on 16 vCPUs (AMD EPYC), summing to 67 s."]}}